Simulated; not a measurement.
{"film": "amorphous In–Ga–Zn oxide (In:Ga:Zn = 1:3:2)", "defect": "one added H", "method": "Plane-wave PAW DFT in VASP 6.6.1, with the potentials In_d, Ga_d_GW, Zn, O and H, at 450 eV, in a periodic amorphous cell of about 72 metal atoms, made self-consistent at the one k-point (¼, ¼, ¼). Each run begins with a rough one in PBEsol, which in a charged cell gives a BRMIX warning, as it starts from neutral atoms. Every run is a single point at a structure that r²SCAN relaxed in our DFT code, in a cell that a learned potential had quenched. A defect's structure is a minimum from a search about one site. It needn't be the lowest there, nor its charge the stable one. The cell has one defect for about 100 O, and a uniform background cancels any charge. Its O are matched to the perfect film's by the least movement, which also names any vacant site, and a distance from the defect is from the nearest of that site and its H. r²SCAN and LAK are meta-GGAs, and HSE06 is a screened hybrid. A quadrupole coupling, as NMR sees it, is C_Q = eQV_zz/h, where V_zz is the largest principal value in size of the electric field gradient at the nucleus, with the atoms at rest and no spin. η is that tensor's asymmetry, from 0 to 1, and near 1 the sign of C_Q means little. Q is 2.85783 for ²H, −25.58 for ¹⁷O, 772 for ¹¹⁵In, 107 for ⁷¹Ga and 122 for ⁶⁷Zn, in mb (Pyykkö, Mol. Phys. 116, 1328, 2018), the last good to 8%. The cores are frozen, so their polarisation is left out. The atoms described are any H, any hydroxyl's O, the nearest metal to any H on metal and, where electrons are trapped, the nearby metal or pair of metals whose spheres gain most s electrons in r²SCAN. Beside an H, those must also match the metals that hold the electrons in our DFT code. If that leaves no O or no metal, the most changed one is added, which is that within 4 Å whose 1s level the defect moves most, up or down. In, Ga and Zn count as bonded to O within 2.65, 2.35 and 2.5 Å, and to H within 2.45, 2.2 and 2.25, and H to O within 1.3.", "film's_making": "The film is modelled by 8 cubic, periodic and stoichiometric cells of 168 atoms, with no surface and no hydrogen of their own. A learned potential cooled each from a melt, at 10 K/ps from 1,900 to 700 K, at no pressure. r²SCAN relaxed the cells to zero pressure, though a cube keeps a shear stress of about 1 GPa, and aged them: it put a vacancy (neutral, and +2) or a proton at each O, or a hydride beside each metal atom, relaxed, undid that and relaxed again, and kept any form that was over 0.04 eV lower with no O–O or metal–metal bond. A wider search can still find lower ones. A sputtered or ALD film isn't made so, and its structure may differ.", "known_errors": "Against PySCF's r²SCAN with all electrons in 11 small molecules, the gradients at In, Ga and Zn were on average 10 to 12% too small with the usual potentials, and 2 to 4% with semicore ones, which free the next s and p shells. With either they were about 4% too small at O, and 3% too large at H. In four cells of amorphous InGaZnO₄, semicore potentials raised In's by 10%, Ga's by 9% and Zn's by 4%. No value here is corrected for that. In five defects' cells with the usual potentials, a cutoff of 600 eV or four k-points moved an element's in r²SCAN by under 1% on average. No larger cell was tried, and no second code has repeated a film.", "lab_check": "Against seven measured couplings of Zn, Ga and O in crystalline oxides and hydroxides, r²SCAN's median miss was 20%, which misses our bar of 15%, LAK's 20% and HSE06's 18%. r²SCAN's were 20 to 26% too small at three Ga, 43% at the one Zn, and up to 17% too large at three O. With semicore potentials, which we tried afterwards, its median miss was 18%. We found none at In or H, or in a film.", "series": "Quadrupole couplings: added H atoms in amorphous In–Ga–Zn oxide (In:Ga:Zn = 1:3:2)", "cell": {"name": "cell 2, site 85", "atoms_with_no_defect": "In12 Ga36 Zn24 O96", "side_Å": 12.81, "film's_density_g/cm³": 5.48}, "charge": "−1", "hydrogen_is": "H on metal", "atoms_within_4_Å_of_the_defect_or_described_below,_by_their_numbers_in_this_cell,_xyz_in_Å": "H 168: 0.00 0.00 0.00; Ga 32: -1.04 -0.53 1.05; Ga 44: 0.87 -1.62 -1.53; Zn 60: -1.53 0.18 -1.86; O 123: 2.30 -0.71 -0.79; O 163: -2.72 -0.15 0.33; Ga 18: 2.59 -0.03 0.94; O 85: -0.01 1.35 -2.44; O 140: -0.95 -1.57 -2.16; O 97: -0.70 -0.08 2.83; Zn 69: 1.50 2.10 -1.36; O 72: -1.07 -2.34 1.43; O 152: 1.87 -1.69 1.78; O 110: 2.65 1.76 0.21; O 102: -2.03 2.48 0.70; O 150: 2.03 0.87 2.65; O 122: -2.59 1.75 -1.84; O 101: 1.22 -3.31 -0.94; O 166: 0.31 3.59 -0.56; Ga 31: 0.37 1.39 3.38; Ga 15: -1.53 3.34 -0.90; O 143: 1.33 -1.45 -3.30; Ga 40: 1.93 -3.25 0.79", "about_this_form": ["This form came from a search for H on metal, which usually isn't the lowest at this charge: in r²SCAN a hydroxyl beside a metal–metal bond is often lower.", "The film doesn't go back once this defect is undone, so its changes include a lasting rearrangement."], "nuclei": [{"nucleus": "²H of atom 168", "is": "an H on metal", "neighbours_(and_how_many_O_each_metal_has)": "Ga at 1.57 Å (3 O); nearest O at 2.54 and 2.74 Å", "C_Q_MHz": {"r²SCAN": 0.07, "LAK": 0.073, "HSE06": 0.07}, "η": {"r²SCAN": 0.05, "LAK": 0.06, "HSE06": 0.05}}, {"nucleus": "¹⁷O of atom 122", "is": "the most changed O within 4 Å", "neighbours_(and_how_many_O_each_metal_has)": "Zn at 1.90 Å (3 O), Ga at 2.02 Å (5 O), Ga at 2.13 Å (5 O), In at 2.19 Å (6 O)", "from_the_defect_Å": 3.63, "in_the_perfect_film": "Ga at 1.87 Å (5 O), Zn at 1.88 Å (5 O), In at 2.07 Å (6 O)", "moved_from_there_Å": 0.4, "in_the_perfect_film_in_r²SCAN": {"C_Q_MHz": 2.8, "η": 0.46}, "C_Q_MHz": {"r²SCAN": -1.78, "LAK": -1.78, "HSE06": -1.78}, "η": {"r²SCAN": 0.9, "LAK": 0.92, "HSE06": 0.81}}, {"nucleus": "⁷¹Ga of atom 32", "is": "the nearest metal to an H on metal", "neighbours": "O at 1.85, 1.86 and 1.87 Å; H at 1.57 Å; nearest metal Ga at 3.03 Å", "from_the_defect_Å": 1.57, "in_the_perfect_film": "O at 1.82, 1.85, 1.85 and 1.86 Å; nearest metal Zn at 2.97 Å", "moved_from_there_Å": 0.23, "in_the_perfect_film_in_r²SCAN": {"C_Q_MHz": -13.3, "η": 0.43}, "C_Q_MHz": {"r²SCAN": -18.4, "LAK": -18.2, "HSE06": -18.8}, "η": {"r²SCAN": 0.63, "LAK": 0.63, "HSE06": 0.63}}], "other_atoms_within_4_Å": {"columns": "the atom (and its neighbours), its distance from the defect in Å, C_Q in MHz in the perfect film in r²SCAN, the same here in r²SCAN, LAK and HSE06, and η here in r²SCAN", "rows": ["Ga 44 (4 O) 2.39 12.4 21.7 22.0 22.5 0.36", "Zn 60 (3 O, was 5 O) 2.42 -26.2 44.2 44.7 44.7 0.92", "O 123 (Ga2Zn, was Ga2Zn2) 2.54 -3.92 5.39 5.10 5.54 0.59", "O 163 (InGa2, was InGa2Zn) 2.74 4.12 4.38 4.10 4.57 0.50", "Ga 18 (5 O, was 4 O) 2.76 -19.6 21.8 21.9 22.5 0.01", "O 85 (GaZn3) 2.79 -2.84 -3.24 -3.20 -3.33 0.82", "O 140 (Ga2Zn) 2.83 4.52 4.29 4.06 4.41 0.36", "O 97 (InGa2Zn) 2.91 3.10 3.10 2.96 3.21 0.45", "Zn 69 (4 O, was 5 O) 2.92 26.6 31.4 32.1 31.5 0.25", "O 72 (InGaZn) 2.94 4.43 5.32 5.01 5.50 0.48", "O 152 (Ga2Zn) 3.08 5.60 -4.29 -4.09 -4.44 0.98", "O 110 (GaZn3, was GaZn2) 3.19 -4.23 3.38 3.27 3.44 0.67", "O 102 (InGa2) 3.28 4.93 -5.00 -4.76 -5.15 0.55", "O 150 (Ga2Zn2, was Ga2Zn) 3.46 5.40 -3.44 -3.29 -3.59 0.54", "O 101 (Ga2Zn) 3.65 5.96 5.62 5.22 5.78 0.22", "O 166 (Ga2Zn) 3.65 5.03 4.54 4.29 4.69 0.82", "Ga 31 (4 O) 3.68 -16.9 -16.5 -16.7 -17.3 0.78", "Ga 15 (5 O) 3.78 26.8 25.5 25.6 26.3 0.20", "O 143 (InGa2Zn, was InGaZn2) 3.84 -3.15 -1.70 -1.56 -1.84 0.41", "Ga 40 (4 O) 3.87 15.8 15.6 15.6 16.3 0.25"]}, "run_times": ["r²SCAN ground state, with core levels and field gradients, in VASP, 2 runs (168 to 169 atoms): 651 to 660 s each on 16 vCPUs (AMD EPYC).", "LAK ground state, with core levels and field gradients, in VASP (169 atoms): 984 s on 16 vCPUs (AMD EPYC).", "HSE06 ground state, with core levels and field gradients, in VASP (169 atoms): 2,594 s on 16 vCPUs (Intel Xeon)."]}